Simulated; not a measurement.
{"formula": "Zn3BeTe4", "space_group": "P-43m", "property": "surface energy and band edges", "of": {"face": "(2 1 0)", "terminations": ["half a plane of Zn, with Te at 0.58 Å, Zn (out of ZnBe) at 1.33 Å and Te at 1.98 Å beneath it as cut", "Be (out of ZnBe), with Te at 0.64 Å, half a plane of Zn at 1.34 Å and Te at 1.92 Å beneath it as cut"]}, "method": {"name": "r²SCAN+rVV10 on a slab, with HSE06 for the band edges that are marked so", "program": "dft", "known_error": "In our tests on ten faces, ionisation energies were on average 0.4 eV off in HSE06 and 0.8 in r²SCAN, and up to 1.1 and 1.7 too low (MgO), and seven faces' affinities 0.3 and 0.4 eV off on average, and up to 0.9 and 1.2; the surface energy is untested."}, "notes": ["The band edges are the crystal's own, and leave out the face's states in the gap, which either side may hold.", "The cut isn't flat, but goes round some atoms.", "The cut breaks 6.3 Zn–Te (2.63 Å) and 3.8 Be–Te (2.48 Å) bonds per nm², for the two new faces together.", "The slab's two sides differ, so its energy and stress are their means, and any pair of numbers is in the order of the terminations.", "The slab is bare and stoichiometric. A learned potential (PET-OMat) chose its cut and starting positions, from which r²SCAN+rVV10 relaxed it, with its middle held. A reconstruction may have been missed.", "The remaining notes are on the crystal's structure and ground state.", "The gap in r²SCAN+rVV10 is typically 20 to 30% too narrow, by our tests.", "With spin–orbit coupling a gap in r²SCAN+rVV10 is usually too narrow, so it needn't be nearer the real one than the gap without."], "caution": "Some of these results are doubtful; see the notes after them.", "structure": {"cell": {"a": 5.972}, "sites": [["Zn", "3c", 0, 0.5, 0.5], ["Be", "1a", 0, 0, 0], ["Te", "4e", 0.2393, 0.2393, 0.2393]], "relaxed_in": "r²SCAN+rVV10", "starting_structure": "a calculated one, made by putting other elements into a structure from the Materials Project or the Crystallography Open Database and relaxing it with the learned potential PET-OMat", "slab": {"atoms": 48, "thickness_A": 16.0, "surface_cell": {"a": 5.97, "b": 13.35, "gamma": 90.0}}}, "values": {"mean_surface_energy_J_per_m2": 0.57, "ionisation_energy_eV": [5.01, 5.17], "electron_affinity_eV": [2.72, 2.88], "ionisation_energy_hse06_eV": [5.22, 5.41], "electron_affinity_hse06_eV": [2.44, 2.63], "empty_surface_states_below_conduction_bottom_eV": 0.13, "mean_tensile_surface_stress_averaged_over_directions_N_per_m": 0.1, "outer_atoms_move_out_from_slab_middle_A": [{"Zn": -1.07}, {"Be": -1.3}]}, "ground_state": {"method": "r²SCAN+rVV10", "program": "dft", "energy_above_hull_meV_per_atom": 12, "magnetic_order": "none"}, "notes_on_the_results": {"notes": ["Relaxing moves Be atoms by up to 1.5 Å, so the values are of a face that has rearranged, and may no longer end as it was cut.", "The values leave out spin–orbit coupling, which takes the crystal's gap from 2.29 to 2.01 eV, and can move both band edges."]}, "run_times": {"this_property": ["The learned potential PET-OMat, first guess at the structure, which DFT may not use (8 atoms): 7 s on 4 vCPUs (AMD EPYC).", "The learned potential PET-OMat, screening and relaxations of candidate slabs, 3 runs (at most 128 atoms): from 32 s (1 face) to 2.8 min (9 faces) on 16 vCPUs (Intel Xeon), summing to 4.0 min.", "r²SCAN+rVV10 single point, 8 runs (cell with vacuum): from 13 s (32 atoms, 3 k-points) to 52 s (48 atoms, 8 k-points) on 16 vCPUs (AMD EPYC), summing to 3.7 min.", "r²SCAN+rVV10 single point, 6 runs: from 9 s (8 atoms, 80 k-points) to 34 s (24 atoms, 16 k-points, cell with vacuum) on 4 vCPUs (AMD EPYC), summing to 2.0 min.", "r²SCAN+rVV10 relaxation in a fixed cell, 6 runs (cell with vacuum): from 13 s (32 atoms, 9 k-points, 2 steps) to 60 s (48 atoms, 6 k-points, 5 steps) on 16 vCPUs (AMD EPYC), summing to 3.3 min.", "r²SCAN+rVV10 single point with band energies, 3 runs (cell with vacuum): from 35 s (32 atoms, 16 k-points, bands at 20 k-points) to 1.9 min (48 atoms, 8 k-points, bands at 22 k-points) on 16 vCPUs (AMD EPYC), summing to 3.7 min.", "r²SCAN+rVV10 single point with band energies, 2 runs (8 atoms, bands at 1 k-point): 7 s (54 k-points) and 7 s (32 k-points) on 4 vCPUs (AMD EPYC).", "HSE06 single point (8 atoms, 54 k-points): 11 s on 16 vCPUs (Intel Xeon).", "HSE06 single point, 3 runs (cell with vacuum): from 4.2 min (24 atoms, 9 k-points) to 8.2 min (24 atoms, 6 k-points) on 16 vCPUs (AMD EPYC), summing to 18 min.", "Together these used 9.0 vCPU-hours.", "These runs were for 3 cuts of its faces together."]}}